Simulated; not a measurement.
{"formula": "AgAl3(BO3)4", "space_group": "R32", "property": "surface energy and work function", "of": {"face": "(1 0 -1 1)", "terminations": ["O, with O at 0.12 Å and Al at 0.48 Å beneath it as cut", "O, with O at 0.70 Å and B at 0.89 Å beneath it as cut"]}, "method": {"name": "r²SCAN on a slab", "program": "dft", "known_error": "In our r²SCAN tests on four faces of Fe and Ni, work functions were 0.25 to 1.0 eV too low, and Fe's mean surface energy matched measurement; other magnets' are untested."}, "notes": ["The slab was started in the crystal's magnetic order, and no other was tried at the face.", "The surface stress is rough: in our test on one face of a metal, it went from 0.8 to 1.9 N/m with the mesh and the thickness.", "The moments are sizes, for each element's outermost atoms, however deep those lie. Each is within a sphere whose radius is about 0.4 of its atom's shortest bond, so a change in that bond at the face changes the value by that alone.", "The cut breaks 9.0 Al–O (1.86 to 1.91 Å) and 3.0 Ag–O (2.34 Å) bonds per nm², for the two new faces together.", "The slab's two sides differ, so its energy and stress are their means, and any pair of numbers is in the order of the terminations.", "The slab is bare and stoichiometric. A learned potential (PET-OMat) chose its cut and starting positions, from which r²SCAN relaxed it, with its middle held. A reconstruction may have been missed, and no other thickness was tried.", "The remaining notes are on the crystal's structure and ground state.", "Without a U, r²SCAN can turn an insulating oxide or halide with moments into a metal.", "r²SCAN can give a metal moments that are too large, or that the real one lacks, and can choose the wrong order."], "structure": {"cell": {"a": 9.288, "c": 7.173}, "sites": [["Ag", "3a", 0, 0, 0], ["Al", "9d", 0.5588, 0, 0], ["B", "3b", 0, 0, 0.5], ["B", "9e", 0.445, 0, 0.5], ["O", "9e", 0.5918, 0, 0.5], ["O", "9e", 0.8517, 0, 0.5], ["O", "18f", 0.0352, 0.2222, 0.1865]], "relaxed_in": "r²SCAN", "starting_structure": "a calculated one from the Alexandria database", "slab": {"atoms": 40, "thickness_A": 10.7, "surface_cell": {"a": 5.87, "b": 5.87, "gamma": 104.6}}}, "values": {"mean_surface_energy_J_per_m2": 0.69, "work_function_eV": [6.89, 7.86], "mean_tensile_surface_stress_averaged_over_directions_N_per_m": 2.6, "outer_atoms_move_out_from_slab_middle_A": [{"O": -0.05}, {"O": -0.14}], "moment_within_spheres_of_topmost_atoms_μB": [{"Ag": 0.44}, {"Ag": 0.0}], "their_moment_within_spheres_in_the_crystal_μB": [{"Ag": 0.55}, {"Ag": 0.55}]}, "ground_state": {"method": "r²SCAN", "program": "dft", "energy_above_hull_meV_per_atom": 59, "magnetic_order": "ferromagnetic"}, "run_times": {"this_property": ["The learned potential PET-OMat, first guess at the structure, which DFT may not use (20 atoms): 12 s on 4 vCPUs (Intel Xeon).", "The learned potential PET-OMat, screening and relaxations of candidate slabs, 4 runs: from 75 s (at most 96 atoms, 1 face) to 18 min (at most 200 atoms, 7 faces) on 16 vCPUs, summing to 26 min.", "r²SCAN relaxation in a fixed cell, 5 runs (spin-polarised, cell with vacuum): from 1.9 min (40 atoms, 49 k-points, 6 steps) to 8.7 min (60 atoms, 42 k-points, 6 steps) on 16 vCPUs, summing to 26 min.", "r²SCAN single point, 6 runs (spin-polarised): from 2.1 min (20 atoms, 1,120 k-points) to 6.8 min (60 atoms, 80 k-points, cell with vacuum) on 16 vCPUs, summing to 23 min.", "Together these used 20 vCPU-hours.", "These runs were for 3 cuts of its faces together."]}}